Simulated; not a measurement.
{"formula": "NbCuGe", "space_group": "Pnma", "property": "optical response and colour of a metal", "method": {"name": "r²SCAN", "program": "dft", "known_error": "In our tests on 21 metals, its reflectance near 633 nm missed the measured one by 4 percentage points in the median, but by 19 to 28 in copper, TiN and AuAl₂, and in an earlier test by 38 in VN."}, "notes": ["The spectrum is that of independent particles, without local fields or spin–orbit coupling. The free electrons' damping isn't calculated, but taken as 0.1 eV. The transitions between bands are smeared by 0.1 eV, and their lifetimes, which would smooth peaks and dips, are left out.", "A reflectance is a flat surface's at normal incidence, and the colour is that of its mirror reflection in daylight. They and ε are means over polarisations. The film is free-standing and has that mean ε, and the sunlight is AM1.5G. The sphere is far smaller than the wavelength, and a value for a range is a mean over photon energy.", "r²SCAN puts the filled d bands of Cu too high, so any transitions from them begin too low, in a true metal by some tenths of an eV.", "The lowest plasmon is taken as the first energy at which ε₁ rises through zero with an ε₂ under 2, or under 5 if that zero is sharp. The strongest peak of energy loss can lie far higher. Over 8 eV ε₁ often grazes zero, so the plasmon can be many eV wide, and another zero could have counted. Its energy hasn't been tested against measurement."], "values": {"unscreened_plasma_energy_of_free_electrons_eV": 1.97, "least_unscreened_plasma_energy_over_polarisations_eV": 1.82, "polarisation_of_plasmon_and_onset": "along a", "lowest_plasmon_eV": 19.0, "interband_onset_eV": null, "reflectance_percent": {"450 nm": 49, "550 nm": 51, "633 nm": 51, "650 nm": 51}, "permittivity_at_633_nm": {"ε1": 7.2, "ε2": 21}, "interband_ε2": {"0.5 eV": 73, "0.75 eV": 50, "1 eV": 33, "1.25 eV": 29, "1.5 eV": 22, "2 eV": 21, "3 eV": 16, "5 eV": 11}, "colour_CIELAB": {"L*": 77, "a*": 0, "b*": 2, "C*": 2}, "sunlight_absorbed_by_an_opaque_piece_percent": 46, "daylight_through_a_10_nm_film_percent": 22, "width_of_hyperbolic_range_eV": 0.0, "absorption_of_a_small_sphere_in_water_um2_per_um3": {"400 to 700 nm": 12, "700 to 1350 nm": 5.0}, "mean_interband_ε2_from_800_to_2500_nm": 39}, "structure": {"cell": {"a": 6.381, "b": 3.736, "c": 7.411}, "sites": [["Nb", "4c", 0.0159, 0.25, 0.1652], ["Cu", "4c", 0.1584, 0.25, 0.5723], ["Ge", "4c", 0.283, 0.25, 0.8784]], "relaxed_in": "r²SCAN", "starting_structure": "a calculated one from the Alexandria database"}, "ground_state": {"method": "r²SCAN", "program": "dft", "energy_above_hull_meV_per_atom": 15, "magnetic_order": "none"}, "notes_on_the_results": {"notes": ["The free electrons' plasma energy is 1.97 eV (2.1 along a, 1.8 along b and 1.9 along c). The plasmon is given for light polarised along a, where the crystal conducts best. That polarisation's ε₁ first rises through zero at 0.16 eV, but with an ε₂ of 214 that is too damped to count as a plasmon. The lowest zero that is sharp, or has little loss, is the plasmon at 19.00 eV.", "For light polarised along a, the ε₂ of the transitions between bands is already over 1 at 0.3 eV, the lowest energy that is looked at, so no onset is given. A clear window, in which it stays under 1 just above the plasmon, is looked for only where the plasmon lies under 5 eV.", "At 633 nm, depending on the polarisation, it reflects 53% along a, 50% along b and 51% along c, a contrast of 3 points.", "The absorption of a small sphere of it in water has no strong, clear peak between 0.5 and 5 eV, but rises to 43 μm² per μm³ by 5 eV. The sphere's plasmon needs ε₁ near −3.5 and a small ε₂.", "From 0.66 eV to 1.23 eV, ε₁ is negative for one polarisation and positive for another, and that is the widest of several such stretches. But to count as hyperbolic it has to be larger in size than ε₂ in both, and no such range is 0.05 eV wide. Within that stretch it comes nearest at 0.86 eV, where ε is 0.84 + 42i along a, 4.9 + 31i along b and −7.1 + 47i along c.", "The remaining notes are on the crystal's structure and ground state.", "The crystal lies 15 meV per atom above another structure of this formula, one from OQMD in space group P4/nmm."]}, "run_times": {"this_property": ["r²SCAN single point with independent-particle optics (12 atoms, 320 k-points, 160-point k-mesh for the optics, 168 bands, k·p interpolation between the k-points): 4.0 min on 4 vCPUs (Intel Xeon)."]}}